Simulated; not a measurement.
{"formula": "Ca2Bi2O5", "space_group": "P2_1/c", "property": "Seebeck coefficient against doping and temperature", "of": {"carriers": "holes"}, "method": {"name": "Boltzmann equation at a constant relaxation time, on r²SCAN's bands with spin–orbit coupling", "program": "The DFT code and BoltzTraP2 26.3.1", "known_error": "In our only tests with gaps over 1 eV in r²SCAN, on three oxides and TiCoSb, whose gaps reach 2.2 eV, it fell short of all 14 measured coefficients, typically by a third."}, "notes": ["BoltzTraP2 interpolated the bands from 165 k-points that symmetry leaves distinct, and misses further points near the edges by about 1 meV.", "Each mass is that of one parabolic band with as many holes and the same conductivity or Seebeck coefficient.", "The values without an axis are for grains of all orientations side by side. In so low a symmetry the axes are the conductivity's principal ones, which are found anew at each doping and temperature.", "While one sign of carrier conducts, the coefficient depends on how the relaxation time changes with energy, and not on its length. The second set of values has scattering in proportion to the density of states, which in doped crystals missed measurements by more, nearly always falling short, and sometimes had the wrong sign.", "The highest power factor is sought among the dopings of 10¹⁷ to 10²¹ per cm³ that give the coefficient the carriers' own sign, and leave the Fermi level within 0.5 eV of the gap.", "Doping only moves the Fermi level in the static crystal's bands, which is crude at 10²¹ per cm³. Phonon drag and polarons are left out, and whether the crystal can be so doped or so heated isn't calculated.", "The remaining notes are on the crystal's structure and ground state.", "With spin–orbit coupling a gap in r²SCAN is usually too narrow, so it needn't be nearer the real one than the gap without."], "values": {"net_doping_per_cm3": [1e+18, 1e+19, 1e+20, 1e+21], "seebeck_coefficient_microvolt_per_K": {"300 K": [553, 359, 188, 53], "600 K": [661, 464, 271, 99], "900 K": [711, 513, 316, 132]}, "seebeck_coefficient_with_scattering_by_density_of_states_microvolt_per_K": {"300 K": [444, 253, 107, 33], "600 K": [579, 382, 201, 65], "900 K": [646, 448, 256, 90]}, "seebeck_coefficient_by_axis_microvolt_per_K": {"best conducting": {"300 K": [562, 368, 194, 53], "600 K": [666, 468, 274, 101], "900 K": [715, 517, 320, 136]}, "second": {"300 K": [561, 367, 193, 53], "600 K": [665, 467, 273, 100], "900 K": [712, 514, 317, 130]}, "third": {"300 K": [510, 317, 155, 51], "600 K": [632, 435, 246, 90], "900 K": [689, 491, 296, 117]}}, "conductivity_over_relaxation_time_1e18_per_ohm_m_s": {"300 K": [0.027, 0.27, 2.7, 23], "600 K": [0.025, 0.25, 2.5, 22], "900 K": [0.023, 0.23, 2.3, 20]}, "conductivity_over_relaxation_time_by_axis_1e18_per_ohm_m_s": {"best conducting": {"300 K": [0.037, 0.37, 3.7, 34], "600 K": [0.036, 0.36, 3.6, 32], "900 K": [0.033, 0.33, 3.3, 30]}, "second": {"300 K": [0.031, 0.31, 3.2, 29], "600 K": [0.03, 0.3, 3.0, 27], "900 K": [0.028, 0.28, 2.8, 25]}, "third": {"300 K": [0.014, 0.14, 1.1, 7.1], "600 K": [0.0095, 0.094, 0.88, 6.7], "900 K": [0.0077, 0.077, 0.74, 6.0]}}, "fermi_level_below_the_valence_band_top_eV": {"300 K": [-0.09, -0.03, 0.05, 0.2], "600 K": [-0.25, -0.13, 0.0, 0.18], "900 K": [-0.44, -0.26, -0.07, 0.16]}, "conductivity_mass_in_electron_masses": {"300 K": [1.0, 1.0, 1.1, 1.2], "600 K": [1.1, 1.1, 1.1, 1.3], "900 K": [1.2, 1.2, 1.2, 1.4]}, "seebeck_mass_in_electron_masses": {"300 K": [1.6, 1.6, 1.9, 1.8], "600 K": [1.8, 1.8, 1.9, 1.8], "900 K": [1.8, 1.8, 1.8, 1.7]}, "highest_power_factor_over_relaxation_time_1e10_W_per_m_K2_s": {"300 K": 11, "600 K": 25, "900 K": 37}, "doping_at_that_power_factor_per_cm3": {"300 K": 3e+20, "600 K": 4e+20, "900 K": 6e+20}, "seebeck_coefficient_at_that_power_factor_microvolt_per_K": {"300 K": 130, "600 K": 154, "900 K": 166}, "gap_of_these_bands_eV": 2.2}, "structure": {"cell": {"a": 7.034, "b": 6.665, "c": 6.243, "beta": 104.15}, "sites": [["Ca", "4e", 0.3892, 0.0811, 0.2093], ["Bi", "4e", 0.1235, 0.6187, 0.2297], ["O", "2a", 0, 0, 0], ["O", "4e", 0.3104, 0.6779, 0.9396], ["O", "4e", 0.3339, 0.1041, 0.8197]], "relaxed_in": "r²SCAN", "starting_structure": "a guess, made by putting other elements into another crystal's structure, and relaxing or resizing it with learned potentials"}, "ground_state": {"method": "r²SCAN", "program": "dft", "energy_above_hull_meV_per_atom": 51, "magnetic_order": "none"}, "notes_on_the_results": {"notes": ["The bands have a gap of 2.20 eV, against a gap of 2.35 eV without spin–orbit coupling.", "Within 0.3 eV of their top, the valence bands have maxima at Γ (one valley) and at Γ (one valley, 0.05 eV lower).", "The remaining notes are on the crystal's structure and ground state.", "Another structure of this formula, one from the Materials Project in space group P-1, lies 44 meV per atom below the crystal.", "Without spin–orbit coupling, a wide gap in r²SCAN of an oxide of Bi is typically within about 10% of the measured edge of absorption."]}, "run_times": {"this_property": ["r²SCAN+SOC single point with band energies, 3 runs (18 atoms, 36 k-points): from 24 s (bands at 30 k-points) to 1.7 min (bands at 115 k-points) on 16 vCPUs (Intel Xeon), summing to 2.9 min.", "BoltzTraP2, band interpolation and Boltzmann transport (18 atoms, 7 bands, 165 irreducible k-points): 5 s on 4 vCPUs (AMD EPYC).", "BoltzTraP2, band interpolation and search for valleys (18 atoms, 7 bands, 165 irreducible k-points): 3 s on 4 vCPUs (AMD EPYC).", "Together these used 46 vCPU-minutes."]}}